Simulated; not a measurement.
{"formula": "LaYCo", "space_group": "Immm", "property": "relaxed structure and formation energy", "method": {"name": "r²SCAN", "program": "dft", "known_error": "On magnetic metals in our tests, it missed measured formation enthalpies by 0.08 eV per atom and volumes by 2% on average. Its competing phases and elements may have used any of our builds. Put on one zero, their energies agreed within 0.13 meV per atom in nine of ten, but about one magnetic run in fifty ended in another state."}, "notes": ["In our tests the cohesive energies of 22 transition metals missed by 0.4 eV per atom on average, and a compound carries its elements' errors in proportion.", "The states at the Fermi level are averaged over about 0.1 eV.", "Our list of phases has no other structure of this formula, so none was compared.", "r²SCAN puts the magnetic metals Cr, Fe and Co too low in energy beside many of their compounds, so one that has been made can seem unstable, most of all where that element is among its competing phases. In our tests, the formation energies of CoSb, Co₂P, Zr₂Co, HfCo₂, FeGe, FeSi and Cr₃Si lay about 0.1 to 0.2 eV per atom above measured ones, but those of Pt's alloys with Cr or Fe (CrPt₃, FePt, FePt₃ and Fe₃Pt) lay about as far below.", "r²SCAN can give a metal moments that are too large, or that the real one lacks, and can choose the wrong order."], "caution": "Some of these results are doubtful; see the notes after them.", "values": {"formation_energy_eV_per_atom": null, "energy_above_hull_meV_per_atom": null, "cohesive_energy_eV_per_atom": 4.27, "band_gap_eV": 0.0, "states_at_fermi_level_per_eV_per_atom": 0.7, "unenhanced_sommerfeld_coefficient_mJ_per_K2_per_mol_of_atoms": 1.65, "density_g_per_cm3": 5.84, "volume_Å3_per_atom": 27.18, "magnetic_order": "antiferromagnetic", "kind_of_order_is_decided_in_this_method": false, "net_moment_μB_per_formula_unit": 0.0, "dimensions_of_bonding": 3, "is_polar": false, "nearest_neighbours_Å": {"Co–Co": 2.39, "La–Co": 2.75, "Y–Co": 2.83}, "neighbours": {"La": "2 Co at 2.75 Å (84° apart), 6 Y (2 at 3.69 and 4 at 3.85 Å) and 2 La at 3.69 Å", "Y": "4 Co at 2.83 Å, 4 Y (1 at 3.55, 2 at 3.69 and 1 at 3.77 Å) and 6 La (2 at 3.69 and 4 at 3.85 Å)", "Co": "1 Co at 2.39 Å, 2 La at 2.75 Å and 4 Y at 2.83 Å"}, "lowest_mixture_of_other_formulas": null, "energy_above_that_mixture_meV_per_atom": null}, "structure": {"cell": {"a": 3.691, "b": 7.326, "c": 12.063}, "sites": [["La", "4i", 0, 0, 0.2677], ["Y", "4g", 0, 0.2425, 0], ["Co", "4j", 0.5, 0, 0.0989]], "relaxed_in": "r²SCAN", "before_relaxation": {"source": "a calculated one from the Alexandria database", "space_group": "Immm", "cell": {"a": 3.66, "b": 7.115, "c": 12.038}, "sites": [["La", "4i", 0, 0, 0.2713], ["Y", "4g", 0, 0.2384, 0], ["Co", "4j", 0.5, 0, 0.1129]]}}, "notes_on_the_results": {"notes": ["A learned potential took the first steps in at least one of the crystal's relaxations, and DFT finished the one that gave this structure. The crystal may be unstable against a distortion of lower symmetry.", "The magnetic order is undecided, since the lowest states are too close to rank with confidence.", "The search for the ground state also went on from the structure and moments of another calculation of this crystal, which had ended lower than its usual starts, and whose times aren't counted here. That calculation began from the same starting structure."]}, "run_times": {"relaxation_and_ground_state": ["The learned potential PET-OMat, first guess at the structure, which DFT may not use (6 atoms): 8 s on 4 vCPUs (AMD EPYC).", "r²SCAN single point, 22 runs: from 6 s (6 atoms, 300 k-points, light settings) to 3.4 min (12 atoms, 270 k-points, spin-polarised) on 4 vCPUs, summing to 23 min.", "r²SCAN single point, 4 runs (12 atoms, 144 k-points, spin-polarised, light settings): 17 to 23 s each on 16 vCPUs (AMD EPYC), summing to 81 s.", "r²SCAN relaxation, 5 runs (spin-polarised): from 31 s (6 atoms, 240 k-points, 6 steps) to 3.7 min (12 atoms, 150 k-points, 5 steps) on 4 vCPUs, summing to 10 min.", "r²SCAN single point, 3 runs (spin-polarised, light settings): from 4.1 min to 9.8 min (both of those: 12 atoms, 144 k-points) on 4 vCPUs (Intel Xeon), summing to 20 min.", "r²SCAN single point with band energies (12 atoms, 270 k-points, bands at 144 k-points, spin-polarised): 3.0 min on 4 vCPUs (Intel Xeon).", "Together these used 4.1 vCPU-hours."]}}